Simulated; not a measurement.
{"formula": "RaEuHfSnO6", "space_group": "F-43m", "property": "orbital make-up of the electronic states", "method": {"name": "r²SCAN, with Löwdin's projections of the states", "program": "our DFT code", "known_error": "In our tests on 61 crystals, our DFT code and VASP agreed within 0.05 eV on a centre and 1 point on a share nine times in ten, but another choice of orbitals often changes a share by 10 to 60% of itself, and typically moves a centre by 0.1 eV, or by 0.3 for an early metal's d and 0.7 for a metal's p."}, "notes": ["Our DFT code projects the states on free atoms' orbitals, made orthogonal by Löwdin's method, and our own script averages over energy, so counts and shares are approximate.", "A shell's centre is the mean energy of the middle 80% of its filled states, over all its element's atoms, and its marks are the means around their 10% and 90% points. Its count includes its share of the bonds, so a formally empty shell has one too.", "What a shell has below the lowest energy that is counted, as in the 2s bands of N, O and F, is left out, so its count can be short.", "Energies are from the valence-band top, and states are counted down to −12 eV, or −17 for Sn 5s. A shell may have gaps between its marks, so its centre is a mean and needn't be a level. Weight in a distant band can pull a mark far out, and the centre too.", "The shares of the highest filled and the lowest empty state are means over any states that are degenerate with them. Those within 0.3 eV can differ, since a flatter band nearby can outweigh that state.", "The empty d shell of Ra is projected on for the shares, and not for the counts.", "The d shells of Ra and Eu are wide enough to take in part of the neighbours' states, so their weight in the filled states can be too high.", "These states are calculated without spin–orbit coupling, which would split Eu 4f, Hf 5d and Sn 5p.", "The remaining notes are on the crystal's structure and ground state.", "Nearly all the compounds of Ra from which the hull is built are copies of like elements' compounds, so a missing competing phase is likelier than usual.", "r²SCAN can make the volume of a compound of divalent Eu 5% too small.", "Going by its formulas, the lowest mixture of competing phases holds more trivalent Eu than the crystal does. r²SCAN binds that ion too weakly, and so puts the crystal too low against that mixture, by up to about 50 meV per atom.", "r²SCAN puts europium's filled 4f states too high, so the real gap may be much wider than r²SCAN's.", "With spin–orbit coupling a gap in r²SCAN is usually too narrow, so it needn't be nearer the real one than the gap without.", "r²SCAN can choose the wrong magnetic order, or give one to a crystal that really has none."], "caution": "Some of these results are doubtful; see the notes after them.", "structure": {"cell": {"a": 8.286}, "sites": [["Ra", "4a", 0, 0, 0], ["Eu", "4b", 0.5, 0.5, 0.5], ["Hf", "4c", 0.25, 0.25, 0.25], ["Sn", "4d", 0.75, 0.75, 0.75], ["O", "24g", 0.5007, 0.25, 0.25]], "relaxed_in": "r²SCAN", "starting_structure": "a guess, made by putting other elements into another crystal's structure, with its cell estimated from like compounds, by learned potentials and a fit to DFT's volumes"}, "values": {"filled_shells": {"Eu 5d": {"electrons_per_atom": 0.7, "centre_eV": -5.42, "lower_mark_eV": -7.8, "upper_mark_eV": -4.2}, "Eu 4f": {"electrons_per_atom": 7.0, "centre_eV": -0.1, "lower_mark_eV": -0.1, "upper_mark_eV": 0.0}, "Hf 5d": {"electrons_per_atom": 1.7, "centre_eV": -6.24, "lower_mark_eV": -8.1, "upper_mark_eV": -5.1}, "Sn 5s": {"electrons_per_atom": 0.6, "centre_eV": -9.77, "lower_mark_eV": -10.1, "upper_mark_eV": -8.9}, "Sn 5p": {"electrons_per_atom": 0.9, "centre_eV": -7.22, "lower_mark_eV": -7.9, "upper_mark_eV": -5.7}, "O 2p": {"electrons_per_atom": 5.0, "centre_eV": -5.21, "lower_mark_eV": -7.6, "upper_mark_eV": -3.9}}, "shares_within_0.3_eV_of_the_valence_band_top_percent": {"Eu 4f": 99, "O 2p": 1}, "shares_within_0.3_eV_of_the_conduction_band_bottom_percent": {"Sn 5s": 21, "O 2p": 13, "the rest": 66}, "shares_of_the_highest_filled_state_percent": {"Eu 4f": 97, "O 2p": 3}, "shares_of_the_lowest_empty_state_percent": {"Sn 5s": 19, "O 2p": 10, "the rest": 71}, "other_spins_edge_below_the_valence_band_top_eV": 3.53, "other_spins_edge_above_the_conduction_band_bottom_eV": 0.16, "top_and_bottom_have_opposite_spins": false}, "ground_state": {"method": "r²SCAN", "program": "our DFT code", "energy_above_hull_meV_per_atom": 63, "magnetic_order": "ferromagnetic"}, "notes_on_the_results": {"notes": ["The rest of the states lies in shells that aren't named, such as most elements' outer s, or in no orbital, as between the atoms. At the conduction-band bottom it is so large that the named shells are a poor description. Most metals' empty p shells aren't projected on, so their neighbours' counts and shares take in part of that weight."]}, "run_times": {"this_property": ["Our DFT code, r²SCAN single point with density of states, 2 runs (10 atoms, 6×6×6 k-mesh, 12×12×12 k-mesh for the density of states, spin-polarised): 30 to 32 s each on 16 vCPUs (Intel Xeon).", "Of these, the runs added for the analysis of the shells (methods run: r²SCAN) used 8.5 vCPU-minutes.", "Of these, the runs added for the analysis of the band edges (methods run: r²SCAN) used 8.0 vCPU-minutes.", "A calculation may also rest on runs that weren't added for it."]}}